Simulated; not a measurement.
{"formula": "NiC4N6", "space_group": "P4_2/mnm", "property": "Bader charges", "method": {"name": "r²SCAN, with Bader's analysis of the density", "program": "our DFT code", "known_error": "In our tests on over 100 crystals, our DFT code's and VASP's mean charges of an element differed by 0.01 e in the median, and by about 0.3 e at most, in perchlorates, where our DFT code's match a calculation with all the electrons."}, "notes": ["Sites are numbered by element in the order of the structure's list, and are given only where an element's atoms differ by 0.05 e or more.", "A Bader charge is not an oxidation state: in a salt it's usually smaller, and in an alloy it also counts how the atoms share the space.", "Our own script averages the atoms' charges, and gives any maximum of the density on a bond between two like atoms of a non-metal or metalloid to those atoms.", "The remaining notes are on the crystal's structure and ground state.", "r²SCAN can choose the wrong magnetic order, or give one to a crystal that really has none."], "caution": "The crystal's structure or ground state is in some doubt; see the notes after the results.", "structure": {"cell": {"a": 6.659, "c": 7.284}, "sites": [["Ni", "2a", 0, 0, 0], ["C", "8j", 0.2986, 0.2986, 0.1547], ["N", "4f", 0.229, 0.229, 0], ["N", "8j", 0.3523, 0.3523, 0.2982]], "relaxed_in": "r²SCAN", "starting_structure": "a calculated one from the Materials Cloud three-dimensional crystals database, as copied in the data set Massive Atomic Diversity"}, "values": {"mean_charges_e": {"Ni": 1.37, "C": 1.78, "N": -1.42}, "charges_of_unlike_sites_e": {"N1": -1.49, "N2": -1.38}, "mean_basin_volumes_Å3": {"Ni": 8.7, "C": 7.5, "N": 17.8}}, "ground_state": {"method": "r²SCAN", "program": "our DFT code", "energy_above_hull_meV_per_atom": 323, "magnetic_order": "ferromagnetic"}, "notes_on_the_results": {"notes": ["The basins leave out 10% of the cell, where the density is under 0.001 electrons per bohr³.", "The remaining notes are on the crystal's structure and ground state.", "Without a U, the gap in r²SCAN of a compound with moments on an open d shell can be several times too narrow."]}, "run_times": {"this_property": ["Our DFT code, r²SCAN single point with Bader charges (22 atoms, 128 k-points, spin-polarised): 25 s on 16 vCPUs (AMD EPYC)."]}}